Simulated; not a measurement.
{"formula": "BaCuTe2O7", "space_group": "Ama2", "property": "magnetic ordering temperature, exchange couplings and magnons", "method": {"name": "r²SCAN fit to collinear orders' energies, with a classical Monte Carlo", "program": "The DFT code and UppASD 6.0.2", "known_error": "Our tests had too few crystals with such spins to give its error."}, "notes": ["The couplings are from the energies of collinear orders, with the relaxed crystal held. 19 runs were made, in cells of up to 44 atoms. The k-meshes have 18 to 36 points.", "This fit gave KCuF₃ five times its measured temperature, so with spins on Cu its temperatures may be far too high.", "The Curie–Weiss temperature is much rougher than an ordering temperature, and can have the wrong sign where couplings compete.", "A coupling's neighbours are the number of such pairs that an atom of its first site has, on average.", "With the same couplings, quantum spins S would have mean-field and Curie–Weiss temperatures (S + 1)/S times as large as these classical ones.", "The values leave out spin–orbit coupling.", "The remaining notes are on the crystal's structure and ground state.", "r²SCAN can choose the wrong magnetic order, or give one to a crystal that really has none."], "caution": "Some of these results are doubtful; see the notes after them.", "structure": {"cell": {"a": 5.492, "b": 15.603, "c": 7.226}, "sites": [["Ba", "4b", 0.25, 0.2094, 0], ["Cu", "4b", 0.25, 0.1317, 0.4907], ["Te", "4b", 0.25, 0.4224, 0.7407], ["Te", "4b", 0.25, 0.4289, 0.2448], ["O", "4a", 0, 0, 0.1331], ["O", "4b", 0.25, 0.3666, 0.4991], ["O", "4b", 0.25, 0.4811, 0.9737], ["O", "8c", 0.0023, 0.3435, 0.8109], ["O", "8c", 0.0072, 0.1449, 0.6878]], "relaxed_in": "r²SCAN", "starting_structure": "a measured one from the Crystallography Open Database"}, "values": {"neel_temperature_K": 16, "mean_field_temperature_K": 71, "curie_weiss_temperature_K": -76, "model_keeps_the_order": true, "magnon_bandwidth_meV": 38, "fastest_magnon_speed_km_per_s": 31, "mean_spins_with_what_they_induce_μB": {"Cu": 1.0}, "chief_couplings": [{"pair": "Cu–Cu", "distance_Å": 4.94, "neighbours": 2, "spins": "half opposed", "J_meV": -0.02}, {"pair": "Cu–Cu", "distance_Å": 5.49, "neighbours": 2, "spins": "opposed", "J_meV": -8.6}, {"pair": "Cu–Cu", "distance_Å": 5.85, "neighbours": 4, "spins": "half opposed", "J_meV": -0.02}, {"pair": "Cu–Cu", "distance_Å": 7.23, "neighbours": 2, "spins": "parallel", "J_meV": -0.32}, {"pair": "Cu–Cu", "distance_Å": 8.75, "neighbours": 4, "spins": "half opposed", "J_meV": 0.01}, {"pair": "Cu–Cu", "distance_Å": 9.08, "neighbours": 4, "spins": "opposed", "J_meV": -0.42}]}, "ground_state": {"method": "r²SCAN", "program": "dft", "energy_above_hull_meV_per_atom": 0, "magnetic_order": "antiferromagnetic"}, "notes_on_the_results": {"notes": ["They are fitted to E = −Σ J e·e over pairs of unit vectors, so a positive J favours parallel spins. There are 8 couplings, out to 9.1 Å, which take in those of longer bonds. Of the couplings, 2 are too small to tell from none, and taken as none. The fit misses the energies by 0.00 meV per spin, where those energies span 19 meV per spin.", "All of one atom's couplings add up to: Cu +18.3 meV. In such a sum each counts as positive where it favours this order. In the model, parallel spins lie 19 meV per spin above this order, with the structure held.", "In the model this order is stable against every small turn, so no spiral, canting or other order lies lower.", "In one direction its order has next to no stiffness, since its layers or chains are hardly coupled or since couplings cancel, and a lone layer or chain of such spins never quite orders. So the Monte Carlo's figure is only an estimate: the temperature at which the order spreads across the finite sample that was simulated, or across one of its layers. Whether and where the real crystal orders would depend on its anisotropy and on quantum fluctuations, which are left out.", "The magnons are from linear spin-wave theory without anisotropy. The long waves' speed in the slowest direction couldn't be settled.", "The remaining notes are on the crystal's structure and ground state.", "Without a U, the gap in r²SCAN of a compound with moments on an open d shell can be several times too narrow."]}, "run_times": {"this_property": ["r²SCAN single point, 17 runs (44 atoms, spin-polarised): from 26 s (18 k-points) to 2.1 min (24 k-points) on 16 vCPUs, summing to 19 min.", "r²SCAN single point, 2 runs (22 atoms, 36 k-points, spin-polarised): 35 to 45 s each on 4 vCPUs (AMD EPYC).", "UppASD, classical Heisenberg Monte Carlo temperature scan with the model's ground state and spin waves (4 spins and 36 couplings per cell, supercells of some thousands of spins): 26 s on 16 vCPUs (Intel Xeon).", "Together these used 5.2 vCPU-hours."]}}